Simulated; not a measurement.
{"formula": "In3Ga2Bi4", "space_group": "C2/m", "property": "orbital make-up of the electronic states", "method": {"name": "r²SCAN+rVV10, with Löwdin's projections of the states", "program": "our DFT code", "known_error": "In our tests on 61 crystals, our DFT code and VASP agreed within 0.05 eV on a centre and 1 point on a share nine times in ten, but another choice of orbitals often changes a share by 10 to 60% of itself, and typically moves a centre by 0.1 eV, or by 0.3 for an early metal's d and 0.7 for a metal's p."}, "notes": ["Our DFT code projects the states on free atoms' orbitals, made orthogonal by Löwdin's method, and our own script averages over energy, so counts and shares are approximate.", "A shell's centre is the mean energy of the middle 80% of its filled states, over all its element's atoms, and its marks are the means around their 10% and 90% points. Its count includes its share of the bonds, so a formally empty shell has one too.", "Energies are from the Fermi level, and states are counted down to −17 eV. A shell may have gaps between its marks, so its centre is a mean and needn't be a level. Weight in a distant band can pull a mark far out, and the centre too.", "Densities of states are of both spins, and are converged to about 5%, except beside narrow peaks and in dips. Those at the Fermi level are averaged over about 0.1 eV, so beside a steep edge they take in its tail.", "The rest of the states lies in shells that aren't named, such as most elements' outer s, or in no orbital, as between the atoms.", "These states are calculated without spin–orbit coupling, which would split Bi 6p and In 5p."], "values": {"filled_shells": {"In 5s": {"electrons_per_atom": 1.5, "centre_eV": -4.55, "lower_mark_eV": -7.5, "upper_mark_eV": -1.1}, "In 5p": {"electrons_per_atom": 1.5, "centre_eV": null, "lower_mark_eV": null, "upper_mark_eV": -0.7}, "Ga 4s": {"electrons_per_atom": 1.3, "centre_eV": -5.63, "lower_mark_eV": -9.6, "upper_mark_eV": -1.6}, "Ga 4p": {"electrons_per_atom": 1.9, "centre_eV": null, "lower_mark_eV": null, "upper_mark_eV": -0.9}, "Bi 6s": {"electrons_per_atom": 1.7, "centre_eV": -10.72, "lower_mark_eV": -12.2, "upper_mark_eV": -4.8}, "Bi 6p": {"electrons_per_atom": 3.1, "centre_eV": -2.8, "lower_mark_eV": -6.4, "upper_mark_eV": -0.6}}, "states_at_the_fermi_level_per_eV_per_atom": 0.43, "mean_states_per_eV_per_atom_in_ranges_from_the_fermi_level": {"−1.5 to 0 eV": 0.51, "−0.3 to 0 eV": 0.38, "0 to 0.3 eV": 0.44, "0 to 1.5 eV": 0.43}, "shares_at_the_fermi_level_percent": {"Bi 6p": 47, "In 5p": 20, "Ga 4p": 10, "In 5s": 10, "Ga 4s": 7, "Bi 6s": 4, "the rest": 2}, "states_at_the_fermi_level_per_eV_per_atom_of_its_element": {"In 5s": 0.13, "In 5p": 0.26, "Ga 4s": 0.13, "Ga 4p": 0.2, "Bi 6s": 0.036, "Bi 6p": 0.45}}, "structure": {"cell": {"a": 13.457, "b": 4.354, "c": 10.24, "beta": 122.85}, "sites": [["In", "2a", 0, 0, 0], ["In", "4i", 0.3687, 0, 0.3293], ["Ga", "4i", 0.2945, 0, 0.6532], ["Bi", "4i", 0.0707, 0, 0.3607], ["Bi", "4i", 0.3219, 0, 0.9525]], "relaxed_in": "r²SCAN+rVV10", "starting_structure": "a calculated one from the Alexandria database"}, "ground_state": {"method": "r²SCAN+rVV10", "program": "our DFT code", "energy_above_hull_meV_per_atom": 92, "magnetic_order": "none"}, "notes_on_the_results": {"notes": ["Part of In 5p lies far down, among the s bands, which pull its lower mark down to −11.5 eV, and can pull its centre too, which comes out at −3.94 eV, so neither is given as a value.", "Part of Ga 4p lies far down, among the s bands, which pull its lower mark down to −11.3 eV, and can pull its centre too, which comes out at −4.02 eV, so neither is given as a value.", "Within 1.5 eV of the Fermi level the density of states, per eV and atom and averaged over about 0.1 eV, is highest (0.60) at −1.35 eV. Within 1.5 eV of the Fermi level it is lowest (0.37) at −0.25 eV."]}, "run_times": {"this_property": ["Our DFT code, r²SCAN+rVV10 single point with density of states (9 atoms, 9×9×9 k-mesh, 17×17×17 k-mesh for the density of states): 2.2 min on 16 vCPUs (AMD EPYC)."]}}